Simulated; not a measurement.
{"what": "Decomposition of Zr(CH3)2Cp2 in the gas", "formula": "ZrC12H16", "abbreviations": {"Cp": "cyclopentadienyl, C5H5"}, "about": "The first step by which one uncharged molecule falls into two, in the gas, which competes with atomic layer deposition. Routes of several steps, chains of radicals, reactions between molecules and those on surfaces weren't searched, and any of them can be far faster. The molecule is a precursor, a co-reactant or a possible by-product of a cycle that deposits a conductor, and may never have been made. Formulas show which atoms are joined, and no multiple bonds.", "method": {"program": "The DFT code, in Gaussian basis sets, with all electrons and scalar relativity (X2C), but for the values that are marked as in plane waves.", "search": "The learned potential OrbMol-v2 searched each species' shapes, conformers and spins. It also ranked the breaking of every bond outside a ring, and the usual eliminations, in which an atom or group moves through a ring of up to six to another that then leaves. It sought the saddles of up to six with low products. DFT followed the loss of each ligand from a metal, and what the potential found likeliest of the rest. Retro-ene steps, those that break two bonds of a ring, and most within one alkyl group weren't searched.", "structures": "The lowest few forms of each low spin, and the saddles, were relaxed in PBE0-D3(BJ), which also gave the harmonic vibrations. That used x2c-TZVPPall on C and H, and the energies' basis on other atoms.", "energies": "Single points on those structures, each with a search for lower electronic states, in x2c-TZVPPall (quadruple zeta from K on) with added diffuse functions, and with no counterpoise correction. Open shells are unrestricted, and so is a singlet where that lowers it. Each species has the spin that is lowest in ωB97M-V, which is the main method, and a saddle has the molecule's. ωB97M(2) is a double hybrid, which can fail badly for a partly filled d shell.", "plane_waves": "Four functionals that are used on metals' surfaces are shown for comparison, and enter no rate. They are PAW single points on the same structures and spins, with 10 Å or more between periodic images, and cutoffs centred on 510 or 570 eV. RPBE has no dispersion, and optB88-vdW is close kin to rev-vdW-DF2, so their agreement shows little.", "thermal_terms": "An ideal gas of rigid rotors with unscaled harmonic vibrations, in one conformer. The entropy of modes under about 100 cm⁻¹ is damped by Grimme's formula. All the methods share these terms, and the spin–orbit shift.", "charges_and_bond_orders": "Intrinsic charges come from the DFT code's own form of intrinsic atomic orbitals, and bond orders are Wiberg–Mayer indices in similar orbitals.", "rates": "A channel with a saddle has transition-state theory's rate, with no tunnelling. One without is a rough ceiling, as no path was calculated: the equilibrium constant, times the rate at which its products would rejoin at every collision of hard spheres 5 Å across. That ceiling and kT/h cap every channel. A barrier to rejoining, a change of spin or the need to line up can make the real rate lower by powers of ten. Each is then slowed to 100 Pa of N2 by Lindemann and Hinshelwood's formula, with strong collisions and harmonic states. They're forward rates alone, and an error of 10 kJ/mol changes one 8-fold at 300 °C. The shared entropies' error can be tenfold too, and isn't in the spread."}, "check_against_measurements": "A check on 9 measured activation energies (of β-hydride elimination from alkyls of B, Al and Ga, and of the decay of SiH4, Si2H6 and GeH4) missed its marks, as only 5 gave a saddle in PBE0. With ωB97M-V added for such saddles, 9 of the same cases give one, and ωB97M-V is off by a mean of 10 kJ/mol (6.3%), and most on Si2H6, whose saddle lies under its products. Its changes between like molecules are 83% off, and too few are clear for a verdict. On 30 measured transition metals' bond enthalpies (nearly all to F, Cl or methyl, and none of them to Zr or Hf), ωB97M-V is off by a mean of 18 kJ/mol (4.8%), and passes the marks that were set beforehand. Those had too few cases like this molecule's fastest channel to check it. Against 5 measured rates of silanes' and aluminium alkyls' eliminations at high pressure, the rates were off by a mean factor of 18.1 in ωB97M-V, 19.8 in PBE0-D3(BJ) and 86.0 in r²SCAN-D4. As free-energy barriers, in ωB97M-V, 8 differences between them of over 0.2 eV (0.68 on average) were 29% off, and 100% had the right sign. So ωB97M-V missed our pass mark (tenfold, with differences under 50% off and 85% right in sign). No transition metal's rate was checked, nor the slowing at low pressure.", "searched": {"starts_of_the_molecule": 36, "channels_ranked_by_the_learned_potential": 12, "saddles_sought": 3, "saddles_that_it_found": 2}, "doubts": ["Some of these results are doubtful; see the notes after them."], "channels": [{"reaction": "Zr(CH3)2Cp2 → Zr(CH2)Cp2 + CH4", "how": "H moves from C to C through a ring of 4 atoms, and the bond between that C and Zr breaks", "products_less_the_molecule": {"enthalpy_at_298_K_kJ_per_mol": {"ωB97M-V": 153.9, "PBE0-D3(BJ)": 149.0, "r²SCAN-D4": 147.3, "ωB97M(2)": 144.6}, "agreement": "They agree on its sign, and span 9 kJ/mol, or 6% of ωB97M-V's.", "the_same_in_plane_waves": {"rev-vdW-DF2": 137.4, "r²SCAN+rVV10": 150.2, "optB88-vdW": 141.4, "RPBE": 100.0}, "PBE0-D3(BJ)_entropy_at_298_K_and_1_bar_J_per_mol_K": 138}, "saddle": {"notes": "It's the lowest of 32 tries with the learned potential, refined in PBE0-D3(BJ). Only the potential's own saddle, which lies close by, was followed downhill to both sides.", "over_the_molecule": {"enthalpy_at_298_K_kJ_per_mol": {"ωB97M-V": 171.5, "PBE0-D3(BJ)": 152.6, "r²SCAN-D4": 149.4, "ωB97M(2)": 159.6}, "agreement": "They agree on its sign, and span 22 kJ/mol, or 13% of ωB97M-V's.", "the_same_in_plane_waves": {"rev-vdW-DF2": 136.8, "r²SCAN+rVV10": 149.5, "optB88-vdW": 143.2, "RPBE": 141.8}, "PBE0-D3(BJ)_entropy_at_298_K_and_1_bar_J_per_mol_K": -17}, "in_PBE0-D3(BJ)": {"imaginary_wavenumber_cm⁻¹": 1241, "breaking": [{"bond": "C–H", "length_Å": 1.657, "PBE0_order": 0.29}, {"bond": "Zr–C", "length_Å": 2.517, "PBE0_order": 0.43}], "forming": [{"bond": "C–H", "length_Å": 1.381, "PBE0_order": 0.47}], "atoms_Å": "Zr 0.000 0.000 0.000; C 0.360 0.906 2.321; H 0.408 1.982 2.490; H 1.049 0.412 3.007; H -0.648 0.581 2.586; C 1.933 0.701 -0.252; H 2.841 0.131 -0.044; H 1.194 0.882 1.220; H 2.198 1.713 -0.563; C -2.303 0.784 -0.656; H -3.151 0.174 -0.384; C -1.747 1.821 0.113; H -2.093 2.150 1.081; C -0.652 2.358 -0.603; H -0.006 3.154 -0.268; C -0.538 1.658 -1.819; H 0.205 1.826 -2.582; C -1.550 0.675 -1.849; H -1.731 -0.024 -2.651; C 1.145 -2.080 0.843; H 2.064 -1.955 1.393; C 1.031 -2.232 -0.552; H 1.845 -2.247 -1.258; C -0.341 -2.327 -0.866; H -0.759 -2.453 -1.853; C -1.075 -2.254 0.342; H -2.149 -2.303 0.436; C -0.156 -2.100 1.396; H -0.401 -2.010 2.444"}}, "forward_rate_at_300_°C": {"log10_per_s_in_100_Pa_of_N2": {"ωB97M-V": -3.5, "PBE0-D3(BJ)": -1.8, "r²SCAN-D4": -1.5, "ωB97M(2)": -2.4}, "in_ωB97M-V": {"at_high_pressure": {"log10_per_s": -3.5, "Arrhenius_energy_kJ_per_mol": 175, "log10_of_the_prefactor_per_s": 12.4}, "log10_of_the_share_of_10_Pa_of_this_reactant_that_this_step_alone_would_split_at_equilibrium": -1.5}}}, {"reaction": "Zr(CH3)2Cp2 → Zr(CH3)Cp2 + CH3", "how": "a ligand leaves the metal", "products_less_the_molecule": {"enthalpy_at_298_K_kJ_per_mol": {"ωB97M-V": 261.9, "PBE0-D3(BJ)": 251.1, "r²SCAN-D4": 241.7, "ωB97M(2)": 264.2}, "agreement": "They agree on its sign, and span 22 kJ/mol, or 9% of ωB97M-V's.", "the_same_in_plane_waves": {"rev-vdW-DF2": 261.2, "r²SCAN+rVV10": 243.4, "optB88-vdW": 260.4, "RPBE": 217.0}, "PBE0-D3(BJ)_entropy_at_298_K_and_1_bar_J_per_mol_K": 173}, "ceiling_on_the_forward_rate_at_300_°C": {"log10_per_s_in_100_Pa_of_N2": {"ωB97M-V": -5.0, "PBE0-D3(BJ)": -4.1, "r²SCAN-D4": -3.2, "ωB97M(2)": -5.3}, "in_ωB97M-V": {"at_high_pressure": {"log10_per_s": -5.0, "Arrhenius_energy_kJ_per_mol": 255, "log10_of_the_prefactor_per_s": 18.2}, "log10_of_the_share_of_10_Pa_of_this_reactant_that_this_step_alone_would_split_at_equilibrium": -5.5}}}, {"reaction": "Zr(CH3)2Cp2 → Zr(CH3)2Cp + Cp", "how": "a ligand leaves the metal", "products_less_the_molecule": {"enthalpy_at_298_K_kJ_per_mol": {"ωB97M-V": 432.5, "PBE0-D3(BJ)": 417.9, "r²SCAN-D4": 407.7, "ωB97M(2)": 446.7}, "agreement": "They agree on its sign, and span 39 kJ/mol, or 9% of ωB97M-V's.", "the_same_in_plane_waves": {"rev-vdW-DF2": 415.8, "r²SCAN+rVV10": 414.3, "optB88-vdW": 413.5, "RPBE": 336.2}, "spin–orbit_shift_within_those_kJ_per_mol (self-consistent two-component PBE0's)": -0.1, "PBE0-D3(BJ)_entropy_at_298_K_and_1_bar_J_per_mol_K": 245}, "ceiling_on_the_forward_rate_at_300_°C": {"log10_per_s_in_100_Pa_of_N2": {"ωB97M-V": -17.2, "PBE0-D3(BJ)": -15.8, "r²SCAN-D4": -14.9, "ωB97M(2)": -18.5}, "in_ωB97M-V": {"at_high_pressure": {"log10_per_s": -17.2, "Arrhenius_energy_kJ_per_mol": 425, "log10_of_the_prefactor_per_s": 21.6}, "log10_of_the_share_of_10_Pa_of_this_reactant_that_this_step_alone_would_split_at_equilibrium": -11.4}}}, {"reaction": "Zr(CH3)2Cp2 → ZrCp2 + C2H6", "how": "an elimination", "products_less_the_molecule": {"enthalpy_at_298_K_kJ_per_mol": {"ωB97M-V": 172.0, "PBE0-D3(BJ)": 152.2, "r²SCAN-D4": 161.3, "ωB97M(2)": 172.2}, "agreement": "They agree on its sign, and span 20 kJ/mol, or 12% of ωB97M-V's.", "the_same_in_plane_waves": {"rev-vdW-DF2": 165.0, "r²SCAN+rVV10": 163.1, "optB88-vdW": 173.2, "RPBE": 111.2}, "spin–orbit_shift_within_those_kJ_per_mol (self-consistent two-component PBE0's)": -0.1, "PBE0-D3(BJ)_entropy_at_298_K_and_1_bar_J_per_mol_K": 151}, "spin": "Reaching the products' lowest spins needs a change of spin, whose crossing wasn't calculated.", "saddle": "In 24 tries the learned potential found no saddle that joins these, which doesn't show that there is none. It has no rate."}], "these_channels_together": {"conditions": "10 Pa of the vapour in 100 Pa of N2. In ωB97M-V at 300 °C the fastest is Zr(CH3)2Cp2 → Zr(CH2)Cp2 + CH4, which has the rate of its saddle. It's for single molecules, with no oligomer counted.", "fastest_of_them_at_300_°C": "the same in every method", "log10_of_the_forward_rate_per_s": {"100 °C": {"ωB97M-V": -12.0, "PBE0-D3(BJ)": -9.4, "r²SCAN-D4": -8.9, "ωB97M(2)": -10.4}, "200 °C": {"ωB97M-V": -6.9, "PBE0-D3(BJ)": -4.8, "r²SCAN-D4": -4.4, "ωB97M(2)": -5.6}, "300 °C": {"ωB97M-V": -3.5, "PBE0-D3(BJ)": -1.8, "r²SCAN-D4": -1.5, "ωB97M(2)": -2.4}, "400 °C": {"ωB97M-V": -1.0, "PBE0-D3(BJ)": 0.4, "r²SCAN-D4": 0.7, "ωB97M(2)": -0.2}}, "spread_across_methods_in_powers_of_ten": {"100 °C": 3.1, "200 °C": 2.4, "300 °C": 2.0, "400 °C": 1.7}, "°C_at_which_the_forward_rate_reaches_0.01_per_s": {"ωB97M-V": 355, "PBE0-D3(BJ)": 290, "r²SCAN-D4": 280, "ωB97M(2)": 315}, "°C_at_which_Zr(CH3)2Cp2 → Zr(CH2)Cp2 + CH4_alone_would_split_1%_of_10_Pa_of_its_reactant_at_equilibrium": {"ωB97M-V": 260, "PBE0-D3(BJ)": 240, "r²SCAN-D4": 235, "ωB97M(2)": 225}}, "species": [{"species": "Zr(CH3)2Cp2", "spin_in_ωB97M-V": "singlet", "in_PBE0-D3(BJ)": {"ligands": [{"ligand": "CH3", "count": 2, "distances_Å": {"Zr–C": [2.269]}, "summed_bond_order": 0.82, "intrinsic_charge_e": -0.38}, {"ligand": "Cp", "count": 2, "distances_Å": {"Zr–C": [2.502, 2.508, 2.535, 2.535, 2.544]}, "summed_bond_order": 1.2, "intrinsic_charge_e": -0.27}], "centre's_charge_e": {"intrinsic": 1.31, "Bader": 2.1}, "dipole_moment_D": 1.8, "highest_filled_level_eV": -6.81, "orbital_gap_eV": 5.77, "zero_point_energy_kJ_per_mol": 627.3, "entropy_at_298_K_J_per_mol_K": 486, "atoms_Å": "Zr 0.000 0.000 0.000; C -0.007 0.805 2.122; H 0.142 1.890 2.109; H 0.820 0.358 2.684; H -0.925 0.611 2.686; C 2.105 0.572 -0.626; H 2.361 0.327 -1.661; H 2.835 0.068 0.016; H 2.240 1.653 -0.506; C -2.215 0.576 -1.026; H -3.019 -0.137 -0.932; C -1.935 1.632 -0.138; H -2.469 1.856 0.772; C -0.813 2.327 -0.630; H -0.333 3.169 -0.154; C -0.402 1.711 -1.827; H 0.436 2.006 -2.436; C -1.261 0.620 -2.070; H -1.211 -0.050 -2.914; C 1.089 -2.146 0.824; H 2.024 -2.059 1.355; C 0.942 -2.283 -0.571; H 1.745 -2.330 -1.290; C -0.435 -2.315 -0.861; H -0.875 -2.418 -1.841; C -1.140 -2.198 0.359; H -2.213 -2.199 0.476; C -0.195 -2.104 1.400; H -0.415 -1.994 2.449"}}, {"species": "Zr(CH3)Cp2", "spin_in_ωB97M-V": "doublet", "spins_relaxed_in_DFT": ["doublet"], "in_PBE0-D3(BJ)": {"ligands": [{"ligand": "CH3", "count": 1, "distances_Å": {"Zr–C": [2.279]}, "summed_bond_order": 0.78, "intrinsic_charge_e": -0.43}, {"ligand": "Cp", "count": 2, "distances_Å": {"Zr–C": [2.471, 2.486, 2.497, 2.521, 2.527]}, "summed_bond_order": 1.28, "intrinsic_charge_e": -0.33}], "centre's_charge_e": {"intrinsic": 1.09, "Bader": 1.77}, "atoms_Å": "Zr 0.000 0.000 0.000; C 0.786 1.713 1.281; H 1.200 1.332 2.222; H 1.622 2.191 0.753; H 0.067 2.497 1.531; C 0.747 -2.383 -0.343; H 0.003 -3.166 -0.342; C 1.419 -1.882 0.792; H 1.308 -2.237 1.805; C 2.291 -0.855 0.355; H 2.948 -0.272 0.982; C 2.149 -0.724 -1.046; H 2.684 -0.034 -1.680; C 1.194 -1.670 -1.472; H 0.855 -1.812 -2.487; C -2.409 -0.614 0.193; H -2.705 -1.434 0.829; C -2.062 -0.700 -1.176; H -2.026 -1.605 -1.763; C -1.764 0.603 -1.643; H -1.493 0.874 -2.651; C -1.953 1.493 -0.560; H -1.786 2.559 -0.582; C -2.348 0.748 0.563; H -2.533 1.144 1.550"}}, {"species": "CH3", "spin_in_ωB97M-V": "doublet", "in_PBE0-D3(BJ)": {"bond_lengths_Å": {"C–H": [1.08]}, "atoms_Å": "C 0.000 0.000 0.000; H 0.208 0.568 0.894; H -0.318 -1.029 0.076; H 0.110 0.460 -0.970"}}, {"species": "Zr(CH3)2Cp", "spin_in_ωB97M-V": "doublet", "spins_relaxed_in_DFT": ["doublet"], "in_PBE0-D3(BJ)": {"ligands": [{"ligand": "CH3", "count": 2, "distances_Å": {"Zr–C": [2.234]}, "summed_bond_order": 0.82, "intrinsic_charge_e": -0.42}, {"ligand": "Cp", "count": 1, "distances_Å": {"Zr–C": [2.444, 2.486, 2.495, 2.531, 2.537]}, "summed_bond_order": 1.3, "intrinsic_charge_e": -0.32}], "centre's_charge_e": {"intrinsic": 1.17, "Bader": 1.78}, "atoms_Å": "Zr 0.000 0.000 0.000; C -0.152 -2.105 0.733; H 0.341 -2.916 0.194; H 0.255 -2.105 1.759; H -1.218 -2.363 0.817; C -1.933 0.954 -0.592; H -2.046 1.848 0.044; H -2.093 1.275 -1.623; H -2.753 0.271 -0.328; C 1.163 1.336 -1.745; H 0.564 2.014 -2.333; C 1.374 -0.037 -2.021; H 1.002 -0.579 -2.877; C 2.215 -0.555 -1.005; H 2.559 -1.575 -0.928; C 2.489 0.483 -0.095; H 3.083 0.401 0.804; C 1.840 1.649 -0.549; H 1.858 2.612 -0.061"}}, {"species": "Cp", "spin_in_ωB97M-V": "doublet", "in_PBE0-D3(BJ)": {"bond_lengths_Å": {"C–H": [1.08], "C–C": [1.36, 1.37, 1.42, 1.44, 1.47]}, "atoms_Å": "C 0.000 0.000 0.000; H 0.212 0.166 -1.048; C 0.111 0.969 1.029; H 0.420 1.994 0.902; C -0.247 0.355 2.200; H -0.275 0.806 3.182; C -0.596 -1.044 1.906; H -0.916 -1.769 2.640; C -0.442 -1.245 0.572; H -0.614 -2.160 0.027"}}, {"species": "Zr(CH2)Cp2", "spin_in_ωB97M-V": "singlet", "spins_relaxed_in_DFT": ["singlet", "triplet"], "in_PBE0-D3(BJ)": {"ligands": [{"ligand": "CH2", "count": 1, "distances_Å": {"Zr–C": [2.043]}, "summed_bond_order": 1.66, "intrinsic_charge_e": -0.48}, {"ligand": "Cp", "count": 2, "distances_Å": {"Zr–C": [2.497, 2.498, 2.501, 2.508, 2.52]}, "summed_bond_order": 1.15, "intrinsic_charge_e": -0.34}], "centre's_charge_e": {"intrinsic": 1.17, "Bader": 1.96}, "atoms_Å": "Zr 0.000 0.000 0.000; C 0.137 -1.362 1.516; H -0.688 -1.677 2.161; H 1.045 -1.896 1.806; C 2.495 -0.006 0.175; H 2.941 -0.166 1.142; C 2.154 -1.010 -0.758; H 2.298 -2.070 -0.628; C 1.588 -0.375 -1.892; H 1.231 -0.868 -2.784; C 1.594 1.018 -1.665; H 1.223 1.773 -2.340; C 2.142 1.245 -0.385; H 2.279 2.210 0.081; C -1.854 1.324 -1.078; H -1.624 1.920 -1.948; C -1.767 1.746 0.266; H -1.481 2.733 0.600; C -2.144 0.660 1.095; H -2.191 0.668 2.172; C -2.451 -0.436 0.259; H -2.767 -1.413 0.587; C -2.263 -0.026 -1.082; H -2.418 -0.638 -1.959"}}, {"species": "CH4", "spin_in_ωB97M-V": "singlet", "in_PBE0-D3(BJ)": {"bond_lengths_Å": {"C–H": [1.09]}, "atoms_Å": "C 0.000 0.000 0.000; H 0.445 -0.873 -0.475; H -1.022 0.125 -0.354; H -0.004 -0.137 1.080; H 0.582 0.885 -0.251"}}, {"species": "ZrCp2", "spin_in_ωB97M-V": "triplet", "spins_relaxed_in_DFT": ["singlet", "triplet"], "other_low_spins'_electronic_energies_over_it_kJ_per_mol": {"broken-symmetry singlet": {"ωB97M-V": 12.5, "PBE0-D3(BJ)": 13.5, "r²SCAN-D4": 11.8, "ωB97M(2)": 12.1}}, "in_PBE0-D3(BJ)": {"ligands": [{"ligand": "Cp", "count": 2, "distances_Å": {"Zr–C": [2.437, 2.437, 2.488, 2.489, 2.498]}, "summed_bond_order": 1.4, "intrinsic_charge_e": -0.4}], "centre's_charge_e": {"intrinsic": 0.8, "Bader": 1.36}, "atoms_Å": "Zr 0.000 0.000 0.000; C 2.086 -0.572 1.231; H 2.059 -0.938 2.245; C 2.096 -1.358 0.057; H 2.037 -2.438 0.024; C 2.189 -0.509 -1.068; H 2.253 -0.818 -2.099; C 2.217 0.824 -0.589; H 2.306 1.712 -1.195; C 2.154 0.784 0.829; H 2.185 1.637 1.490; C -2.471 0.352 -0.104; H -3.133 -0.501 -0.159; C -2.019 0.964 1.087; H -2.301 0.692 2.092; C -1.156 2.023 0.715; H -0.661 2.702 1.392; C -1.091 2.064 -0.703; H -0.537 2.778 -1.293; C -1.914 1.030 -1.212; H -2.101 0.816 -2.252"}}, {"species": "C2H6", "spin_in_ωB97M-V": "singlet", "in_PBE0-D3(BJ)": {"bond_lengths_Å": {"C–H": [1.09], "C–C": [1.52]}, "atoms_Å": "C 0.000 0.000 0.000; H -0.835 0.075 -0.699; H 0.750 -0.650 -0.455; H 0.440 0.995 0.092; C -0.451 -0.534 1.348; H -0.893 -1.528 1.256; H -1.201 0.117 1.803; H 0.384 -0.609 2.047"}}], "relaxed_again_in_plane_waves": {"method": "From the same search, relaxed in rev-vdW-DF2 with the spin held, and with vibrations by finite differences. Its entropy is harmonic, at 1 bar, with softer modes raised to 50 cm⁻¹.", "species": [{"species": "Zr(CH3)2Cp2", "in_rev-vdW-DF2": {"spin": "singlet", "entropy_at_298_K_J_per_mol_K": 496, "wavenumbers_cm⁻¹_(imaginary_as_negative)": "24 44 127 133 140 158 168 205 210 242 244 278 290 302 334 411 453 476 481 589 595 604 605 610 621 778 782 785 786 789 795 832 833 834 837 871 879 885 887 1004 1006 1007 1009 1050 1054 1057 1057 1114 1120 1126 1126 1249 1250 1362 1362 1365 1366 1388 1390 1394 1395 1430 1431 1432 1433 2906 2907 2982 2984 2987 2987 3129 3132 3132 3133 3142 3145 3151 3151 3159 3160"}}]}, "notes_on_the_results": {"doubts": ["The total lacks Zr(CH3)2Cp2 → ZrCp2 + C2H6, which has no rate but may be faster."]}, "run_times": ["search over shapes, conformers and spins, with the learned potential OrbMol-v2, 2 runs (25 to 29 atoms): 202 to 216 s each on 16 vCPUs (AMD EPYC).", "rev-vdW-DF2 relaxations and vibrations in plane waves, in the DFT code (29 atoms): 1,369 s on 16 vCPUs (AMD EPYC).", "single points in four functionals in plane waves, in the DFT code, 5 runs (24 to 29 atoms): 95 to 582 s each on 16 vCPUs (AMD EPYC, Intel Xeon).", "PBE0-D3(BJ) relaxations and vibrations, in the DFT code, 3 runs (24 to 29 atoms): 323 to 470 s each on 16 vCPUs (AMD EPYC, Intel Xeon).", "single points in four functionals, with PBE0's charges and bond orders, in the DFT code, 4 runs (24 to 29 atoms): 170 to 492 s each on 16 vCPUs (AMD EPYC, Intel Xeon).", "survey of the ways to fall apart, with the learned potential OrbMol-v2 (29 atoms): 151 s on 16 vCPUs (AMD EPYC).", "PBE0 single points without and with spin–orbit coupling, in the DFT code, 6 runs (19 to 29 atoms): 29 to 611 s each on 8 vCPUs (AMD EPYC, Intel Xeon).", "CCSD(T), not tried on CPUs once it had given no value on a GPU, 5 runs: 1 to 4 s each on 4 vCPUs (AMD EPYC, Intel Xeon).", "search over shapes, conformers and spins, with the learned potential OrbMol-v2, 7 runs (4 to 24 atoms): 13 to 476 s each on 4 vCPUs (AMD EPYC, Intel Xeon).", "PBE0-D3(BJ) relaxations and vibrations, in the DFT code, 4 runs (4 to 10 atoms): 8 to 33 s each on 4 vCPUs (AMD EPYC).", "single points in four functionals, with PBE0's charges and bond orders, in the DFT code, 4 runs (4 to 10 atoms): 8 to 36 s each on 4 vCPUs (AMD EPYC).", "PBE0 single points without and with spin–orbit coupling, in the DFT code, 4 runs (4 to 10 atoms): 3 to 12 s each on 4 vCPUs (AMD EPYC).", "CCSD(T) in a triple-zeta basis, and MP2 in a quadruple-zeta one, in the DFT code, 3 runs (4 to 8 atoms): 4 to 8 s each on 4 vCPUs (AMD EPYC).", "single points in four functionals in plane waves, in the DFT code, 6 runs (4 to 21 atoms): 52 to 524 s each on 8 vCPUs (AMD EPYC, Intel Xeon).", "PBE0-D3(BJ) relaxations and vibrations, in the DFT code, 2 runs (19 to 21 atoms): 1,432 to 2,378 s each on 8 vCPUs (AMD EPYC, Intel Xeon).", "single points in four functionals, with PBE0's charges and bond orders, in the DFT code, 3 runs (19 to 21 atoms): 257 to 569 s each on 8 vCPUs (AMD EPYC).", "CCSD(T) in a triple-zeta basis, and MP2 in a quadruple-zeta one, in the DFT code, in which at least one calculation stopped for want of memory (19 atoms): 487 s on 16 vCPUs (Intel Xeon).", "CCSD(T) in a triple-zeta basis, and MP2 in a quadruple-zeta one, in the DFT code (19 atoms): 2,224 s on 32 vCPUs (Intel Xeon).", "CCSD(T) in a triple-zeta basis, and MP2 in a quadruple-zeta one, in the DFT code (10 atoms): 84 s on 8 vCPUs (AMD EPYC).", "search for a saddle point, with the learned potential OrbMol-v2, 3 runs (29 atoms): 283 to 635 s each on 16 vCPUs (AMD EPYC, Intel Xeon).", "PBE0-D3(BJ) saddle search and vibrations, in the DFT code (29 atoms): 161 s on 16 vCPUs (AMD EPYC)."]}